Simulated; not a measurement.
{"formula": "La3ZnGaSe7", "space_group": "P6_3", "property": "point defect", "of": {"defect": "Se vacancy", "site": ["Se", "6c", 0.0934, 0.5736, 0.7328]}, "method": {"name": "DD-RSH-CAM supercell at one k-point, with the atoms held where r²SCAN+rVV10 left them after a search in PBEsol, and corrected for its size", "program": "VASP 6.6.1, with our DFT code for the band gap and the permittivities, and pydefect 0.10.1 for the correction", "known_error": "Seven anion vacancies' levels were 0.2 eV from measured ones on average."}, "notes": ["The remaining notes are on the crystal's structure and ground state.", "The gap in r²SCAN+rVV10 is typically 20 to 30% too narrow, by our tests."], "caution": "Some of these results are doubtful; see the notes after them.", "values": {"host_band_gap_eV": 2.69, "stable_charges": [2, 0], "further_charges_may_be_stable": true, "transition_levels": [{"charges": "+2/0", "above_valence_band_eV": 1.25, "below_conduction_band_eV": 1.44}]}, "structure": {"cell": {"a": 10.616, "c": 6.366}, "sites": [["La", "6c", 0.1458, 0.3744, 0], ["Zn", "2a", 0, 0, 0.4359], ["Ga", "2b", "1/3", "2/3", 0.5872], ["Se", "2b", "1/3", "2/3", 0.2146], ["Se", "6c", 0.0934, 0.5736, 0.7328], ["Se", "6c", 0.1007, 0.2547, 0.4677]], "relaxed_in": "r²SCAN+rVV10", "starting_structure": "a guess, made by putting other elements into another crystal's structure, and relaxing or resizing it with learned potentials"}, "ground_state": {"method": "r²SCAN+rVV10", "program": "our DFT code", "energy_above_hull_meV_per_atom": 0, "magnetic_order": "none"}, "notes_on_the_results": {"notes": ["Charges from +2 to 0 were calculated, in a supercell of 48 atoms whose images lie 10.6 Å apart. There, at one mean-value k-point, away from Γ, VASP relaxed seven defect structures with PBEsol, and then, with r²SCAN+rVV10, the best at each charge that the defect held. A relaxation stops, often at its first step in the second functional, once it is predicted to gain under 4 meV more in the first or 8 meV in the second, and that gain is counted. One that runs out of steps may have up to 50 meV left. The size correction (after Kumagai and Oba) uses a static permittivity of 15.5 to 16.6 by axis. Of three sites it is on the one that is lowest at a charge of +2, by 0.64 and 0.72 eV in PBEsol. Its other charges were started only there, and on another site its levels may differ.", "VASP then ran DD-RSH-CAM on three of the defect's structures and on the perfect cell, with the atoms held. Those are the states that were stable in r²SCAN or might become so, and the hybrid hasn't tested any other charge. The valence-band top is the perfect cell's highest level, moved by r²SCAN's step from its k-point to the true top, and the gap of 2.7 eV is DD-RSH-CAM's by our DFT code. DD-RSH-CAM's share of exact exchange falls from 100% at short range to 13% at long range, which is the inverse of the crystal's electronic permittivity, and is half way between at 0.4 Å.", "As the Fermi level rises through the gap, the defect's charge seems to go from +2 to 0. (+2/0) lies 1.25 eV above the valence-band top and 1.44 eV below the conduction-band bottom. It takes more than one electron at once (negative U), and there the charge +1 lies 0.19 eV higher. No negative state was found to be stable in the gap.", "Counting from the valence-band top, the study from r²SCAN+rVV10's energies, in HSE06's gap of 2.5 eV, has (+2/0) at 0.91 eV. That puts (+2/0) 1.54 eV below HSE06's conduction-band bottom.", "At a charge of +2, its nearest Ga (at first 2.41 Å away) moves about 0.9 Å outwards. At a charge of 0, its nearest Ga (at first 2.41 Å away) moves about 0.55 Å inwards.", "Much of the conduction-band bottom lies on La, whose 4f levels r²SCAN+rVV10 misplaces, so the defect's levels are less sure than usual. No run was made at a negative charge, since the search stops where PBEsol shows no level of the defect's own for more electrons, so such a state isn't ruled out.", "The study in r²SCAN has these doubts, which the hybrid hasn't tested. A separate search, for the crystal's doping limits, found this defect lower, with a formation energy at the valence-band top of 5.69 eV at a charge of −2, though perhaps on another site. So a stable charge or a level may be missing or wrong here."]}, "run_times": {"this_property": ["Our DFT code, r²SCAN DFPT permittivity and Born charges with their ground state (24 atoms, 45 k-points, further k-points of its own for the field's response): 2.9 min on 16 vCPUs (Intel Xeon).", "Our DFT code, RPA@r²SCAN dielectric matrix at one q-point with its ground state (24 atoms, 2 k-points, 2,592 empty bands, 100 eV screening cutoff): 2.5 min on 16 vCPUs (Intel Xeon).", "Our DFT code, DD-RSH-CAM single point (24 atoms, 36 k-points): 7.3 min on 32 vCPUs (Intel Xeon).", "Our DFT code, DD-RSH-CAM's screened stand-in single point with band energies (24 atoms, 36 k-points, bands at 3 k-points): 7.6 min on 32 vCPUs (Intel Xeon).", "Our DFT code, r²SCAN single point (24 atoms, 36 k-points): 31 s on 4 vCPUs (AMD EPYC).", "Our DFT code, r²SCAN single point (24 atoms, 96 k-points): 16 s on 16 vCPUs (AMD EPYC).", "Our DFT code, r²SCAN single point with band energies, 2 runs (24 atoms, 36 k-points): 29 s (bands at 37 k-points) and 53 s (bands at 55 k-points) on 16 vCPUs (AMD EPYC).", "Our DFT code, r²SCAN single point with band energies, 2 runs (24 atoms): 40 s (36 k-points, bands at 6 k-points) and 63 s (45 k-points, bands at 4 k-points) on 4 vCPUs.", "Our DFT code, HSE06 single point with band energies (24 atoms, 36 k-points, bands at 3 k-points): 8.3 min on 32 vCPUs (Intel Xeon).", "Our DFT code, r²SCAN DFPT Γ-point phonons, permittivity and Born charges with their ground state (24 atoms, 45 k-points, further k-points of its own for the field's response): 7.8 min on 16 vCPUs (Intel Xeon).", "pydefect, finite-size charge corrections, 10 runs: 2 to 4 s each on 4 vCPUs, summing to 27 s.", "Its runs, timed or not, include those on the perfect crystal, and the semilocal search for the defect's structures."]}}